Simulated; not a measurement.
{"formula": "Pd2Ag9Au", "space_group": "P-1", "property": "plasma frequency and Fermi velocity", "method": {"name": "r²SCAN", "program": "The DFT code and BoltzTraP2 26.3.1", "known_error": "In our tests on 28 metals, its plasma frequencies missed the measured ones by 13% in the median and were mostly too high, most of all in the magnets Fe and FeSn, at 1.7 and 2.6 times the measured."}, "notes": ["BoltzTraP2 interpolated the bands from 11858 irreducible k-points. The sums over the Fermi surface are at 300 K, without spin–orbit coupling. The plasma frequency is Drude's, unscreened. All electrons are taken to have one mean free path λ, which isn't calculated. Correlations that make electrons heavier are left out."], "structure": {"cell": {"a": 4.979, "b": 6.429, "c": 6.445, "alpha": 84.42, "beta": 82.35, "gamma": 82.43}, "sites": [["Pd", "2i", 0.2499, 0.9151, 0.5831], ["Ag", "1a", 0, 0, 0], ["Ag", "2i", 0.0034, 0.6716, 0.3344], ["Ag", "2i", 0.2491, 0.5852, 0.9143], ["Ag", "2i", 0.251, 0.2456, 0.2535], ["Ag", "2i", 0.4963, 0.1648, 0.8296], ["Au", "1h", 0.5, 0.5, 0.5]], "relaxed_in": "r²SCAN", "starting_structure": "a calculated one from the Alexandria database"}, "values": {"plasma_frequency_eV": 6.91, "rms_fermi_velocity_1e5_m_per_s": 10.5, "resistivity_times_mean_free_path_1e-16_ohm_m2": 11.1, "lowest_plasma_frequency_eV": 6.69, "highest_plasma_frequency_eV": 7.11, "resistivity_times_mean_free_path_along_best_axis_1e-16_ohm_m2": 10.6, "resistivity_times_mean_free_path_along_worst_axis_1e-16_ohm_m2": 11.9}, "ground_state": {"method": "r²SCAN", "program": "dft", "energy_above_hull_meV_per_atom": 13, "magnetic_order": "none"}, "notes_on_the_results": {"notes": ["The plasma frequency is 7.11 eV at 10° from [1−11], 6.93 at 21° from the normal to the bc plane and 6.69 at 2° from [011], with a root mean square of 6.91. On their own k-mesh, these sums have 0.28 states per eV and atom at the Fermi level.", "The resistivity times λ is 10.6 × 10⁻¹⁶ Ω m² at 7° from [1−11], 11.0 at 25° from [11−1] and 11.9 at 5° from [011], with a harmonic mean of 11.1."]}, "run_times": {"this_property": ["r²SCAN single point with band energies, 29 runs (12 atoms, 240 k-points): from 19 s (bands at 320 k-points) to 2.0 min (bands at 790 k-points) on 16 vCPUs, summing to 27 min.", "BoltzTraP2, band interpolation and Boltzmann transport, 3 runs (12 atoms, 6 bands): from 7 s (184 irreducible k-points) to 14 s (1,444 irreducible k-points) on 4 vCPUs (AMD EPYC), summing to 31 s.", "BoltzTraP2, band interpolation and Boltzmann transport, 2 runs (12 atoms, 6 bands): 48 s (4,191 irreducible k-points) and 5.5 min (11,858 irreducible k-points) on 32 vCPUs (AMD EPYC).", "Together these used 11 vCPU-hours."]}}